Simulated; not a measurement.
{"formula": "InGaSn", "space_group": "Fmmm", "property": "orbital make-up of the electronic states", "method": {"name": "r²SCAN, with Löwdin's projections of the states", "program": "our DFT code", "known_error": "In our tests on 61 crystals, our DFT code and VASP agreed within 0.05 eV on a centre and 1 point on a share nine times in ten, but another choice of orbitals often changes a share by 10 to 60% of itself, and typically moves a centre by 0.1 eV, or by 0.3 for an early metal's d and 0.7 for a metal's p."}, "notes": ["Our DFT code projects the states on free atoms' orbitals, made orthogonal by Löwdin's method, and our own script averages over energy, so counts and shares are approximate.", "A shell's centre is the mean energy of the middle 80% of its filled states, over all its element's atoms, and its marks are the means around their 10% and 90% points. Its count includes its share of the bonds, so a formally empty shell has one too.", "Energies are from the Fermi level, and states are counted down to −17 eV. A shell may have gaps between its marks, so its centre is a mean and needn't be a level. Weight in a distant band can pull a mark far out, and the centre too.", "Densities of states are of both spins, and are converged to about 5%, except beside narrow peaks and in dips. Those at the Fermi level are averaged over about 0.1 eV, so beside a steep edge they take in its tail.", "The rest of the states lies in shells that aren't named, such as most elements' outer s, or in no orbital, as between the atoms.", "These states are calculated without spin–orbit coupling, which would split In 5p and Sn 5p.", "The remaining notes are on the crystal's structure and ground state.", "r²SCAN puts grey tin, the reference for Sn, about 0.1 eV per atom too far below white tin, the metal (against the real difference in Mehl et al., arXiv:2010.07168). So a metal's formation energy can be about 0.1 eV too high for each Sn atom, as our fit to measured intermetallics also finds, with a wide scatter. That changes its energy above the hull only where elemental Sn is a competing phase."], "structure": {"cell": {"a": 5.481, "b": 10.737, "c": 9.855}, "sites": [["In", "8h", 0, 0.1479, 0], ["Ga", "8f", 0.25, 0.25, 0.25], ["Sn", "8i", 0, 0, 0.3411]], "relaxed_in": "r²SCAN", "starting_structure": "a calculated one from the Alexandria database"}, "values": {"filled_shells": {"In 5s": {"electrons_per_atom": 1.3, "centre_eV": -4.47, "lower_mark_eV": -8.4, "upper_mark_eV": -1.1}, "In 5p": {"electrons_per_atom": 1.6, "centre_eV": -3.94, "lower_mark_eV": -9.3, "upper_mark_eV": -0.6}, "Ga 4s": {"electrons_per_atom": 1.3, "centre_eV": -5.61, "lower_mark_eV": -9.9, "upper_mark_eV": -1.2}, "Ga 4p": {"electrons_per_atom": 2.0, "centre_eV": -4.21, "lower_mark_eV": -8.8, "upper_mark_eV": -0.8}, "Sn 5s": {"electrons_per_atom": 1.6, "centre_eV": -6.38, "lower_mark_eV": -9.9, "upper_mark_eV": -1.8}, "Sn 5p": {"electrons_per_atom": 2.1, "centre_eV": -3.27, "lower_mark_eV": -8.1, "upper_mark_eV": -0.6}}, "states_at_the_fermi_level_per_eV_per_atom": 0.42, "mean_states_per_eV_per_atom_in_ranges_from_the_fermi_level": {"−1.5 to 0 eV": 0.42, "−0.3 to 0 eV": 0.41, "0 to 0.3 eV": 0.43, "0 to 1.5 eV": 0.48}, "shares_at_the_fermi_level_percent": {"Sn 5p": 31, "In 5p": 21, "Ga 4p": 20, "Ga 4s": 9, "In 5s": 9, "Sn 5s": 6, "the rest": 3}, "states_at_the_fermi_level_per_eV_per_atom_of_its_element": {"In 5s": 0.12, "In 5p": 0.27, "Ga 4s": 0.12, "Ga 4p": 0.25, "Sn 5s": 0.081, "Sn 5p": 0.39}}, "ground_state": {"method": "r²SCAN", "program": "our DFT code", "energy_above_hull_meV_per_atom": 130, "magnetic_order": "none"}, "notes_on_the_results": {"notes": ["Within 1.5 eV of the Fermi level the density of states, per eV and atom and averaged over about 0.1 eV, is highest (0.52) at the upper end of that range. Within 1.5 eV of the Fermi level it is lowest (0.40) at −1.05 eV."]}, "run_times": {"this_property": ["Our DFT code, r²SCAN single point with density of states (6 atoms, 8×8×8 k-mesh, 15×15×15 k-mesh for the density of states): 17 s on 16 vCPUs (AMD EPYC)."]}}